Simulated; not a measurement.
{"formula": "Co9S8", "space_group": "Fm-3m", "property": "orbital make-up of the electronic states", "method": {"name": "r²SCAN, with Löwdin's projections of the states", "program": "our DFT code", "known_error": "In our tests on 61 crystals, our DFT code and VASP agreed within 0.05 eV on a centre and 1 point on a share nine times in ten, but another choice of orbitals often changes a share by 10 to 60% of itself, and typically moves a centre by 0.1 eV, or by 0.3 for an early metal's d and 0.7 for a metal's p."}, "notes": ["Our DFT code projects the states on free atoms' orbitals, made orthogonal by Löwdin's method, and our own script averages over energy, so counts and shares are approximate.", "A shell's centre is the mean energy of the middle 80% of its filled states, over all its element's atoms, and its marks are the means around their 10% and 90% points. Its count includes its share of the bonds, so a formally empty shell has one too.", "Energies are from the Fermi level, and states are counted down to −12 eV, or −17 for S 3p. A shell may have gaps between its marks, so its centre is a mean and needn't be a level. Weight in a distant band can pull a mark far out, and the centre too.", "Densities of states are of both spins, and are converged to about 5%, except beside narrow peaks and in dips. Those at the Fermi level are averaged over about 0.1 eV, so beside a steep edge they take in its tail.", "The rest of the states lies in shells that aren't named, such as most elements' outer s, or in no orbital, as between the atoms. Most metals' empty p shells aren't projected on, so their neighbours' counts and shares take in part of that weight.", "The remaining notes are on the crystal's structure and ground state.", "r²SCAN puts the magnetic metals Cr, Fe and Co too low in energy beside many of their compounds, so this crystal's energy above the hull may be too high."], "caution": "The crystal's structure or ground state is in some doubt; see the notes after the results.", "values": {"filled_shells": {"Co 3d": {"electrons_per_atom": 7.9, "centre_eV": -2.15, "lower_mark_eV": -5.3, "upper_mark_eV": -0.8}, "S 3p": {"electrons_per_atom": 4.4, "centre_eV": -5.66, "lower_mark_eV": -7.3, "upper_mark_eV": -3.0}}, "states_at_the_fermi_level_per_eV_per_atom": 0.3, "mean_states_per_eV_per_atom_in_ranges_from_the_fermi_level": {"−1.5 to 0 eV": 1.22, "−0.3 to 0 eV": 0.39, "0 to 0.3 eV": 0.37, "0 to 1.5 eV": 0.78}, "shares_at_the_fermi_level_percent": {"Co 3d": 78, "S 3p": 16, "the rest": 6}, "states_at_the_fermi_level_per_eV_per_atom_of_its_element": {"Co 3d": 0.44, "S 3p": 0.1}}, "structure": {"cell": {"a": 9.724}, "sites": [["Co", "4a", 0, 0, 0], ["Co", "32f", 0.3738, 0.3738, 0.3738], ["S", "8c", 0.25, 0.25, 0.25], ["S", "24e", 0.2387, 0, 0]], "relaxed_in": "r²SCAN", "starting_structure": "a measured one from the Crystallography Open Database"}, "ground_state": {"method": "r²SCAN", "program": "our DFT code", "energy_above_hull_meV_per_atom": 50, "magnetic_order": "antiferromagnetic", "kind_of_order_is_decided_in_this_method": false}, "notes_on_the_results": {"notes": ["Within 1.5 eV of the Fermi level the density of states, per eV and atom and averaged over about 0.1 eV, is highest (2.49) at −1.05 eV. It stays above half of that from −1.73 to −0.73 eV. Within 1.5 eV of the Fermi level it is lowest (0.30) at +0.45 eV.", "The remaining notes are on the crystal's structure and ground state.", "Its volume ends 6% smaller than in the measured structure from which it began, which is beyond the usual error.", "An atom of Co has a shortest bond of 2.32 Å, against 2.48 in the starting structure. So it may have ended in a lower spin state than the real crystal's, and then the structure, moments and gap aren't the real one's.", "Learned potentials relaxed some other structures of this formula and put them higher, and DFT didn't calculate them, so one may still be lower.", "The magnetic order is undecided, since the lowest states are too close to rank with confidence. DFT often gives a metal weak moments that the real one lacks, so this one's may not be real."]}, "run_times": {"this_property": ["Our DFT code, r²SCAN single point with density of states (17 atoms, 7×7×7 k-mesh, 14×14×14 k-mesh for the density of states, spin-polarised): 2.9 min on 16 vCPUs (AMD EPYC)."]}}